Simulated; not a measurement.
{"formula": "NaBa4Ga2B8O18Br3", "space_group": "P4_2nm", "property": "band gap under pressure", "method": {"name": "r²SCAN, from cells of slightly less and more volume with the shape and atoms relaxed, at 0 K", "program": "dft", "known_error": "In our tests of r²SCAN on nine mostly stiff crystals without moments, the gap's dE/d ln V was on average 1.0 eV from the measured one and its dE/dP 7 meV per GPa, though a soft crystal's error per GPa can be many times that."}, "notes": ["The remaining notes are on the crystal's structure and ground state.", "The gap in r²SCAN is typically 20 to 30% too narrow, by our tests."], "caution": "Some of these results are doubtful; see the notes after them.", "structure": {"cell": {"a": 12.259, "c": 6.899}, "sites": [["Na", "2a", 0, 0, 0.0077], ["Ba", "8d", 0.02, 0.2738, 0.3461], ["Ga", "4c", 0.2059, 0.2059, 0.8419], ["B", "4c", 0.2706, 0.2706, 0.2166], ["B", "4c", 0.3207, 0.3207, 0.5428], ["B", "8d", 0.0325, 0.7688, 0.806], ["O", "4c", 0.1997, 0.1997, 0.1075], ["O", "4c", 0.2517, 0.2517, 0.4241], ["O", "4c", 0.3053, 0.3053, 0.7472], ["O", "8d", 0.0592, 0.803, 0.9912], ["O", "8d", 0.0716, 0.2407, 0.7422], ["O", "8d", 0.1132, 0.7467, 0.6729], ["Br", "2a", 0, 0, 0.4257], ["Br", "4b", 0, 0.5, 0.077]], "relaxed_in": "r²SCAN", "starting_structure": "a calculated one from the Materials Project"}, "values": {"gap_slope_with_pressure_meV_per_GPa": 34.7, "gap_slope_with_log_volume_eV": -2.17, "least_direct_gap_slope_with_log_volume_eV": -2.17, "hydrostatic_bulk_modulus_GPa": 62.6}, "ground_state": {"method": "r²SCAN", "program": "dft", "energy_above_hull_meV_per_atom": 0, "band_gap_eV": 4.13, "magnetic_order": "none"}, "notes_on_the_results": {"notes": ["With 2% less and more volume (steps of 0.02 in ln V), and the shape and atoms relaxed, the pressure changes by +1.31 and −1.20 GPa, which is a bulk modulus of 62.6 GPa. Each 1% of volume changes a by 0.36% and c by 0.29%.", "The r²SCAN gap changes by +44 meV when squeezed and by −43 meV when stretched, so dE/d ln V is −2.17 eV and dE/dP is 34.7 meV per GPa.", "The gap stays direct, so the least direct gap has nearly the same slope.", "Its elastic constants didn't settle whether the structure is mechanically stable, and these results are for it with its symmetry kept."]}, "run_times": {"this_property": ["r²SCAN relaxation in a fixed cell, 5 runs (72 atoms, 54 k-points): from 40 s (2 steps) to 4.0 min (5 steps) on 16 vCPUs, summing to 10 min.", "r²SCAN single point with band energies, 3 runs (72 atoms, 8 k-points, bands at 15 k-points): 21 to 29 s each on 16 vCPUs (AMD EPYC), summing to 71 s.", "Together these used 3.1 vCPU-hours."]}}